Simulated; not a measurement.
{"material": "BaTiO₃/K₀.₅Ag₀.₅SbO₃ on SrTiO₃(001)", "family": "junctions of perovskite oxides", "design": {"substrate": "SrTiO3", "face": "001", "first": "BaTiO3", "second": "K0.5Ag0.5SbO3"}, "junction": "BaTiO₃/K₀.₅Ag₀.₅SbO₃ on SrTiO₃(001)", "structure": "perovskite", "substrate": "SrTiO₃", "face": "(001)", "method": {"program": "dft", "version": "0.2.0 for most permittivities and relaxations of superlattices", "settings": "PAW at 520 eV. Each layer is relaxed in r²SCAN as a strained bulk crystal. Its band edges are those of a dielectric-dependent hybrid, which is PBE0 with its share of exact exchange set once to the inverse of the layer's electronic permittivity in r²SCAN. r²SCAN adds the shifts from a finer k-mesh and from spin–orbit coupling. The potentials at the atoms of an r²SCAN superlattice line up the two layers, whose middles are held while the interfaces relax, and the barriers are the mean of its two interfaces'."}, "check_against_measurements": {"summary": "The barrier for holes was compared with five measured junctions (Schafranek et al., 2011; Treske et al., 2015; Baniecki et al., 2017; Kim et al., 2019; Hoffmann et al., 2026), which are too few for a verdict. Two of the five are photoemission values that their authors think 0.3 and 0.4 eV too small, and two more junctions were left out since laboratories disagree. Its mean error was 0.58 eV in a value, more than the measured values' mean size of 0.34 eV, and 0.43 eV in a change between two junctions, which beats predicting no change (0.73 eV) only through one of the five. Two barriers calculated as 1.1 eV were measured as 0.16 and 0.30 eV, and one calculated as −0.54 eV as 0.15 eV. HSE06, which hadn't been chosen beforehand, did better on the same five, with 0.37 eV in a value and 0.16 eV in a change. The barrier for electrons did worse than predicting no change, with a mean error of 1.2 eV on six junctions, whose values were derived from valence offsets and gaps, or from tunnelling fits that their authors call underestimates (Kim et al., 2017 and 2019; Cho et al., 2021). Alloys and the gaps are unchecked.", "properties": {"barrier for holes": {"bar": "missed, with too few cases, an error in a change of 0.43 eV, against a bar of 0.35 and 0.73 for predicting no change, and an error in a value of 0.58 eV, against a bar of 0.17", "least_change_taken_as_resolved": "0.75 eV"}}, "failed": {"barrier for electrons": "an error in a change of 0.83 eV, against a bar of 0.13 and 0.27 for predicting no change"}}, "warnings": "An alloy is one small ordered cell, the interfaces are undoped, and the atoms don't vibrate. Whether a layer could be grown, or would relax its strain, separate or take another structure, is untested. Each bulk layer keeps a centre of inversion, so a ferroelectric is calculated unpolarised. The superlattice's free planes can polarise. In five junctions with a titanate, barring their moves in the plane changed the r²SCAN line-up by up to 0.05 eV. Relaxed in the DFT code's r²SCAN, eleven alloys' lattice constants lay from 0.1% below to 0.8% above the interpolated ones, so an alloy's strains can be out by that much. Two B cations in equal amounts are in rock-salt order, whose gap may be far from a random alloy's. The layers share an AO plane at one interface and a BO₂ plane at the other, and the barriers are the mean of the two. Those planes leave no charge even where the cations' valences differ, so any electron gas is left out.", "definitions": "The barrier for electrons is the second layer's conduction edge less the first's, and that for holes is the first's valence edge less the second's. Of the four methods, the last is the result, and the only one that the check against measurements speaks of. The substrate only sets the lattice in the plane. Strain is positive under tension, against a lattice that in an alloy is interpolated linearly between calculated ones.", "barriers_from_the_first_layer_into_the_second_eV": {"r²SCAN": {"electrons": -1.621, "holes": -0.302}, "HSE06": {"electrons": -2.094, "holes": -0.104}, "dielectric-dependent hybrid": {"electrons": -1.955, "holes": -0.053}, "that hybrid with spin–orbit coupling": {"electrons": -1.934, "holes": -0.104}}, "calculated_alignment": "straddling (type I)", "layers": [{"material": "BaTiO₃", "is_an_ordered_model_of_an_alloy": false, "strains_along_the_cell_vectors_in_the_plane_percent": [-2.21, -2.21], "principal_strains_in_the_plane_percent": [-2.21, -2.21], "strain_along_the_growth_percent": 1.7, "mean_bonds_A": {"Ti–O": 1.979}, "mean_B_O_B_angles_degrees": {"in the plane": 180.0, "across the plane": 180.0}, "electronic_permittivity_r2scan": 6.0, "share_of_exact_exchange": 0.167, "orbitals_of_the_edges_r2scan": {"valence": {"O 2p": 1.0}, "conduction": {"Ti 3d": 1.0}}, "gap_eV": {"r²SCAN": 2.156, "HSE06": 3.223, "dielectric-dependent hybrid": 3.214, "that hybrid with spin–orbit coupling": 3.203}, "structure_before_relaxing_A": {"symbols": ["O", "O", "O", "O", "O", "O", "O", "O", "O", "O", "O", "O", "Ti", "Ti", "Ti", "Ti", "Ba", "Ba", "Ba", "Ba"], "cell": [[5.524, 0.0, 0.0], [0.0, 5.524, 0.0], [0.0, 0.0, 8.095968]], "positions": [[1.2429, 1.5191, -0.202422], [4.0049, 1.2429, 0.202422], [1.5191, 4.2811, -0.202422], [4.2811, 4.0049, 0.202422], [0.276169, 0.0, 2.023992], [2.485831, 2.762, 2.023992], [1.2429, 1.5191, 4.250406], [4.0049, 1.2429, 3.845562], [1.5191, 4.2811, 4.250406], [4.2811, 4.0049, 3.845562], [-0.276169, 0.0, 6.071976], [3.038169, 2.762, 6.071976], [0.0, 0.0, 0.0], [2.762, 2.762, 0.0], [0.0, 0.0, 4.047984], [2.762, 2.762, 4.047984], [2.762, 0.0, 2.023992], [0.0, 2.762, 2.023992], [2.762, 0.0, 6.071976], [0.0, 2.762, 6.071976]]}, "structure_after_relaxing_A": {"symbols": ["O", "O", "O", "O", "O", "O", "O", "O", "O", "O", "O", "O", "Ti", "Ti", "Ti", "Ti", "Ba", "Ba", "Ba", "Ba"], "cell": [[5.524, 0.0, 0.0], [0.0, 5.524, 0.0], [0.0, 0.0, 8.123792]], "positions": [[1.380992, 1.381013, 8.123798], [4.142992, 1.380987, -5e-06], [1.381008, 4.143013, 8.123798], [4.143008, 4.142987, -5e-06], [5e-06, 1.4e-05, 2.030948], [2.761995, 2.762014, 2.030948], [1.380992, 1.381013, 4.061891], [4.142992, 1.380987, 4.061901], [1.381008, 4.143013, 4.061891], [4.143008, 4.142987, 4.061901], [5.523995, -1.4e-05, 6.092844], [2.762005, 2.761986, 6.092844], [0.0, 0.0, 0.0], [2.762, 2.762, 0.0], [0.0, 0.0, 4.061896], [2.762, 2.762, 4.061896], [2.76201, 2.3e-05, 2.030948], [-1e-05, 2.762023, 2.030948], [2.76199, -2.3e-05, 6.092844], [1e-05, 2.761977, 6.092844]]}}, {"material": "K₀.₅Ag₀.₅SbO₃", "is_an_ordered_model_of_an_alloy": true, "strains_along_the_cell_vectors_in_the_plane_percent": [-0.72, -0.72], "principal_strains_in_the_plane_percent": [-0.72, -0.72], "strain_along_the_growth_percent": 0.68, "mean_bonds_A": {"Sb–O": 1.99}, "mean_B_O_B_angles_degrees": {"in the plane": 161.0, "across the plane": 161.2}, "electronic_permittivity_r2scan": 5.4, "share_of_exact_exchange": 0.185, "orbitals_of_the_edges_r2scan": {"valence": {"O 2p": 0.385, "Ag 4d": 0.606}, "conduction": {"O 2s": 0.141, "O 2p": 0.477, "Sb 5s": 0.244, "K 4s": 0.026, "Ag 5s": 0.036, "Ag 4d": 0.074}}, "gap_eV": {"r²SCAN": 0.233, "HSE06": 1.025, "dielectric-dependent hybrid": 1.206, "that hybrid with spin–orbit coupling": 1.165}, "structure_before_relaxing_A": {"symbols": ["O", "O", "O", "O", "O", "O", "O", "O", "O", "O", "O", "O", "Sb", "Sb", "Sb", "Sb", "K", "Ag", "K", "Ag"], "cell": [[5.524, 0.0, 0.0], [0.0, 5.524, 0.0], [0.0, 0.0, 7.902135]], "positions": [[1.2429, 1.5191, -0.197571], [4.0049, 1.2429, 0.197571], [1.5191, 4.2811, -0.197571], [4.2811, 4.0049, 0.197571], [0.276176, 0.0, 1.975534], [2.485824, 2.762, 1.975534], [1.2429, 1.5191, 4.148638], [4.0049, 1.2429, 3.753497], [1.5191, 4.2811, 4.148638], [4.2811, 4.0049, 3.753497], [-0.276176, 0.0, 5.926601], [3.038176, 2.762, 5.926601], [0.0, 0.0, 0.0], [2.762, 2.762, 0.0], [0.0, 0.0, 3.951067], [2.762, 2.762, 3.951067], [2.762, 0.0, 1.975534], [0.0, 2.762, 1.975534], [2.762, 0.0, 5.926601], [0.0, 2.762, 5.926601]]}, "structure_after_relaxing_A": {"symbols": ["O", "O", "O", "O", "O", "O", "O", "O", "O", "O", "O", "O", "Sb", "Sb", "Sb", "Sb", "K", "Ag", "K", "Ag"], "cell": [[5.524, 0.0, 0.0], [0.0, 5.524, 0.0], [0.0, 0.0, 7.92174]], "positions": [[1.207952, 1.553933, 7.597639], [3.967414, 1.205408, 0.000105], [1.556586, 4.318592, 7.921635], [4.316048, 3.970067, 0.324101], [0.155321, 0.288521, 1.980435], [2.473607, 2.607312, 1.980435], [1.207952, 1.553933, 4.284971], [3.967414, 1.205408, 3.960765], [1.556586, 4.318592, 3.960975], [4.316048, 3.970067, 3.636769], [5.368679, -0.288521, 5.941305], [3.050393, 2.916688, 5.941305], [0.0, 0.0, -0.0], [2.762, 2.762, -0.0], [0.0, 0.0, 3.96087], [2.762, 2.762, 3.96087], [2.800369, -0.038326, 1.980435], [0.030303, 2.732114, 1.980435], [2.723631, 0.038326, 5.941305], [-0.030303, 2.791886, 5.941305]]}}], "superlattice": {"thicknesses_A": {"BaTiO₃": 22.3, "K₀.₅Ag₀.₅SbO₃": 25.7}, "atoms_held": [1, 3, 6, 8, 11, 14, 17, 20, 23, 26, 29, 31, 34, 36, 39, 42, 45, 48, 51, 53, 56, 59, 63, 66, 70, 73, 76, 79, 82, 85, 89, 92, 95, 98, 102, 105, 108, 111, 115, 118], "structure_before_relaxing_A": {"symbols": ["O", "O", "O", "O", "O", "O", "O", "O", "O", "O", "O", "O", "O", "O", "O", "O", "O", "O", "O", "O", "O", "O", "O", "O", "O", "O", "O", "O", "O", "O", "O", "O", "O", "Ti", "Ti", "Ti", "Ti", "Ti", "Ti", "Ti", "Ti", "Ti", "Ti", "Ti", "Ba", "Ba", "Ba", "Ba", "Ba", "Ba", "Ba", "Ba", "Ba", "Ba", "Ba", "O", "O", "O", "O", "O", "O", "O", "O", "O", "O", "O", "O", "O", "O", "O", "O", "O", "O", "O", "O", "O", "O", "O", "O", "O", "O", "O", "O", "O", "O", "O", "O", "O", "O", "O", "O", "O", "O", "O", "Sb", "Sb", "Sb", "Sb", "Sb", "Sb", "Sb", "Sb", "Sb", "Sb", "Sb", "Sb", "Sb", "K", "K", "K", "Ag", "Ag", "Ag", "K", "K", "K", "K", "Ag", "Ag", "Ag"], "cell": [[5.524, 0.0, 0.0], [0.0, 5.524, 0.0], [0.0, 0.0, 48.086083]], "positions": [[1.380992, 1.381013, 6e-06], [1.380992, 1.381013, 8.123798], [1.380992, 1.381013, 16.24759], [4.142992, 1.380987, 8.123787], [4.142992, 1.380987, 16.247579], [1.381008, 4.143013, 6e-06], [1.381008, 4.143013, 8.123798], [1.381008, 4.143013, 16.24759], [4.143008, 4.142987, 8.123787], [4.143008, 4.142987, 16.247579], [5e-06, 1.4e-05, 2.030948], [5e-06, 1.4e-05, 10.15474], [5e-06, 1.4e-05, 18.278532], [2.761995, 2.762014, 2.030948], [2.761995, 2.762014, 10.15474], [2.761995, 2.762014, 18.278532], [1.380992, 1.381013, 4.061891], [1.380992, 1.381013, 12.185683], [1.380992, 1.381013, 20.309475], [4.142992, 1.380987, 4.061901], [4.142992, 1.380987, 12.185693], [4.142992, 1.380987, 20.309485], [1.381008, 4.143013, 4.061891], [1.381008, 4.143013, 12.185683], [1.381008, 4.143013, 20.309475], [4.143008, 4.142987, 4.061901], [4.143008, 4.142987, 12.185693], [4.143008, 4.142987, 20.309485], [5.523995, 5.523986, 6.092844], [5.523995, 5.523986, 14.216636], [2.762005, 2.761986, 6.092844], [2.762005, 2.761986, 14.216636], [2.762005, 2.761986, 22.340428], [0.0, 0.0, -0.0], [0.0, 0.0, 8.123792], [0.0, 0.0, 16.247584], [2.762, 2.762, 8.123792], [2.762, 2.762, 16.247584], [0.0, 0.0, 4.061896], [0.0, 0.0, 12.185688], [0.0, 0.0, 20.30948], [2.762, 2.762, 4.061896], [2.762, 2.762, 12.185688], [2.762, 2.762, 20.30948], [2.76201, 2.3e-05, 2.030948], [2.76201, 2.3e-05, 10.15474], [2.76201, 2.3e-05, 18.278532], [5.52399, 2.762023, 2.030948], [5.52399, 2.762023, 10.15474], [5.52399, 2.762023, 18.278532], [2.76199, 5.523977, 6.092844], [2.76199, 5.523977, 14.216636], [1e-05, 2.761977, 6.092844], [1e-05, 2.761977, 14.216636], [1e-05, 2.761977, 22.340428], [1.207952, 1.553933, 23.996762], [1.207952, 1.553933, 31.918502], [1.207952, 1.553933, 39.840242], [3.967414, 1.205408, 24.320968], [3.967414, 1.205408, 32.242708], [3.967414, 1.205408, 40.164448], [3.967414, 1.205408, 0.000105], [1.556586, 4.318592, 24.320758], [1.556586, 4.318592, 32.242498], [1.556586, 4.318592, 40.164238], [4.316048, 3.970067, 24.644964], [4.316048, 3.970067, 32.566704], [4.316048, 3.970067, 40.488444], [4.316048, 3.970067, 0.324101], [0.155321, 0.288521, 26.301298], [0.155321, 0.288521, 34.223038], [0.155321, 0.288521, 42.144778], [2.473607, 2.607312, 26.301298], [2.473607, 2.607312, 34.223038], [2.473607, 2.607312, 42.144778], [1.207952, 1.553933, 28.605834], [1.207952, 1.553933, 36.527574], [1.207952, 1.553933, 44.449314], [3.967414, 1.205408, 28.281628], [3.967414, 1.205408, 36.203368], [3.967414, 1.205408, 44.125108], [1.556586, 4.318592, 28.281838], [1.556586, 4.318592, 36.203578], [1.556586, 4.318592, 44.125318], [4.316048, 3.970067, 27.957632], [4.316048, 3.970067, 35.879372], [4.316048, 3.970067, 43.801112], [5.368679, 5.235479, 22.340428], [5.368679, 5.235479, 30.262168], [5.368679, 5.235479, 38.183908], [5.368679, 5.235479, 46.105648], [3.050393, 2.916688, 30.262168], [3.050393, 2.916688, 38.183908], [3.050393, 2.916688, 46.105648], [0.0, 0.0, 24.320863], [0.0, 0.0, 32.242603], [0.0, 0.0, 40.164343], [2.762, 2.762, 24.320863], [2.762, 2.762, 32.242603], [2.762, 2.762, 40.164343], [2.762, 2.762, 0.0], [0.0, 0.0, 28.281733], [0.0, 0.0, 36.203473], [0.0, 0.0, 44.125213], [2.762, 2.762, 28.281733], [2.762, 2.762, 36.203473], [2.762, 2.762, 44.125213], [2.800369, 5.485674, 26.301298], [2.800369, 5.485674, 34.223038], [2.800369, 5.485674, 42.144778], [0.030303, 2.732114, 26.301298], [0.030303, 2.732114, 34.223038], [0.030303, 2.732114, 42.144778], [2.723631, 0.038326, 22.340428], [2.723631, 0.038326, 30.262168], [2.723631, 0.038326, 38.183908], [2.723631, 0.038326, 46.105648], [5.493697, 2.791886, 30.262168], [5.493697, 2.791886, 38.183908], [5.493697, 2.791886, 46.105648]]}, "structure_after_relaxing_A": {"symbols": ["O", "O", "O", "O", "O", "O", "O", "O", "O", "O", "O", "O", "O", "O", "O", "O", "O", "O", "O", "O", "O", "O", "O", "O", "O", "O", "O", "O", "O", "O", "O", "O", "O", "Ti", "Ti", "Ti", "Ti", "Ti", "Ti", "Ti", "Ti", "Ti", "Ti", "Ti", "Ba", "Ba", "Ba", "Ba", "Ba", "Ba", "Ba", "Ba", "Ba", "Ba", "Ba", "O", "O", "O", "O", "O", "O", "O", "O", "O", "O", "O", "O", "O", "O", "O", "O", "O", "O", "O", "O", "O", "O", "O", "O", "O", "O", "O", "O", "O", "O", "O", "O", "O", "O", "O", "O", "O", "O", "O", "Sb", "Sb", "Sb", "Sb", "Sb", "Sb", "Sb", "Sb", "Sb", "Sb", "Sb", "Sb", "Sb", "K", "K", "K", "Ag", "Ag", "Ag", "K", "K", "K", "K", "Ag", "Ag", "Ag"], "cell": [[5.524, 0.0, 0.0], [0.0, 5.524, 0.0], [0.0, 0.0, 48.086083]], "positions": [[1.360127, 1.384589, -0.07807], [1.380992, 1.381013, 8.123798], [1.378419, 1.379658, 16.235958], [4.142992, 1.380987, 8.123787], [4.143575, 1.379189, 16.238192], [1.373088, 4.162128, -0.003059], [1.381008, 4.143013, 8.123798], [1.378853, 4.146679, 16.238384], [4.143008, 4.142987, 8.123787], [4.144109, 4.146309, 16.240378], [0.017146, 0.01382, 2.110718], [5e-06, 1.4e-05, 10.15474], [0.002043, 0.004903, 18.287245], [2.738466, 2.741663, 1.957275], [2.761995, 2.762014, 10.15474], [2.756925, 2.759453, 18.257996], [1.387972, 1.387165, 4.082594], [1.380992, 1.381013, 12.185683], [1.373007, 1.389456, 20.290537], [4.134284, 1.387121, 4.070216], [4.142992, 1.380987, 12.185693], [4.149726, 1.395946, 20.271193], [1.388048, 4.132756, 4.072579], [1.381008, 4.143013, 12.185683], [1.36834, 4.131169, 20.270951], [4.133482, 4.133291, 4.060717], [4.143008, 4.142987, 12.185693], [4.141808, 4.137372, 20.247806], [5.521903, 5.521923, 6.14731], [5.523995, 5.523986, 14.216636], [2.764091, 2.763157, 6.073945], [2.762005, 2.761986, 14.216636], [2.812246, 2.814947, 22.355665], [-0.022487, -0.015694, -0.181284], [0.0, 0.0, 8.123792], [-0.000542, 0.000717, 16.218681], [2.762, 2.762, 8.123792], [2.761282, 2.762411, 16.249978], [0.000649, 0.00347, 3.994649], [0.0, 0.0, 12.185688], [-0.004142, 0.001122, 20.252871], [2.75961, 2.762535, 4.148933], [2.762, 2.762, 12.185688], [2.767068, 2.77214, 20.285464], [2.757034, 0.000871, 2.05236], [2.76201, 2.3e-05, 10.15474], [2.759374, 0.003577, 18.287769], [5.52339, 2.76002, 2.042765], [5.52399, 2.762023, 10.15474], [5.524318, 2.762879, 18.262254], [2.762068, 5.524083, 6.102861], [2.76199, 5.523977, 14.216636], [-0.000693, 2.762512, 6.101987], [1e-05, 2.761977, 14.216636], [0.001738, 2.761444, 22.215034], [1.284505, 1.479929, 24.195121], [1.207952, 1.553933, 31.918502], [1.210843, 1.550802, 39.831679], [4.03507, 1.25813, 24.294706], [3.967414, 1.205408, 32.242708], [3.970809, 1.208899, 40.158835], [4.159778, 1.368871, 0.014828], [1.507268, 4.250037, 24.294331], [1.556586, 4.318592, 32.242498], [1.55289, 4.315021, 40.151747], [4.31268, 3.972239, 24.53931], [4.316048, 3.970067, 32.566704], [4.312878, 3.973173, 40.479659], [4.148649, 4.171577, 0.095901], [0.124335, 0.236248, 26.317357], [0.155321, 0.288521, 34.223038], [0.159515, 0.281424, 42.121014], [2.524488, 2.637637, 26.320094], [2.473607, 2.607312, 34.223038], [2.472522, 2.614226, 42.125286], [1.201563, 1.560078, 28.59684], [1.207952, 1.553933, 36.527574], [1.183836, 1.582832, 44.405683], [3.95953, 1.191083, 28.287811], [3.967414, 1.205408, 36.203368], [3.947945, 1.190429, 44.09535], [1.57094, 4.326695, 28.288559], [1.556586, 4.318592, 36.203578], [1.568855, 4.336541, 44.124663], [4.331462, 3.954298, 27.977235], [4.316048, 3.970067, 35.879372], [4.331115, 3.956768, 43.818094], [5.47101, 5.473639, 22.36308], [5.370376, 5.236494, 30.268347], [5.368679, 5.235479, 38.183908], [5.424354, 5.377276, 46.057723], [3.049668, 2.914954, 30.268682], [3.050393, 2.916688, 38.183908], [2.994932, 2.869902, 46.062359], [0.013836, -0.003117, 24.334514], [0.0, 0.0, 32.242603], [-7.7e-05, -0.000397, 40.150162], [2.765519, 2.748574, 24.338779], [2.762, 2.762, 32.242603], [2.761626, 2.762133, 40.153222], [2.764965, 2.76798, -0.04985], [0.00066, -0.005659, 28.290101], [0.0, 0.0, 36.203473], [0.002117, 0.006967, 44.084304], [2.767795, 2.761319, 28.291377], [2.762, 2.762, 36.203473], [2.758516, 2.760529, 44.09608], [2.797787, 5.488505, 26.27188], [2.800369, 5.485674, 34.223038], [2.800996, 5.480041, 42.127155], [0.036455, 2.727354, 26.325603], [0.030303, 2.732114, 34.223038], [0.026529, 2.736221, 42.125624], [2.747287, 0.01583, 22.202789], [2.722544, 0.039303, 30.2662], [2.723631, 0.038326, 38.183908], [2.738705, 0.030737, 46.139148], [5.496296, 2.790517, 30.26493], [5.493697, 2.791886, 38.183908], [5.514179, 2.775734, 46.136142]]}}, "run_times": ["r²SCAN relaxation of a strained layer in the DFT code, 4 runs (20 atoms): 31 to 49 s each on 16 vCPUs (AMD EPYC, Intel Xeon).", "r²SCAN bands and permittivity of a strained layer in the DFT code, 2 runs (20 atoms): 29 to 135 s each on 16 vCPUs (AMD EPYC, Intel Xeon).", "r²SCAN, HSE06, dielectric-dependent hybrid and spin–orbit levels of a strained layer in the DFT code, 2 runs (20 atoms): 61 to 182 s each on 16 vCPUs (AMD EPYC, Intel Xeon).", "r²SCAN relaxation of the superlattice (120 atoms): 403 s on 16 vCPUs (Intel Xeon)."]}